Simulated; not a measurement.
{"formula": "Li4GeO4", "space_group": "Cmcm", "property": "point defect", "of": {"defect": "Li on Ge's site"}, "method": {"name": "r²SCAN supercell at one k-point, searched from several starting structures in PBEsol, corrected for its size, and set against HSE06's band edges", "program": "VASP 6.6.1, with our DFT code for the band edges and the permittivity, and pydefect 0.10.1 for the correction", "known_error": "This sort of defect wasn't checked systematically, but donors' levels deeper than 0.1 eV were 0.4 eV from measured ones on average, and anion vacancies' 0.6 eV, and localised holes were up to 0.8 eV too deep; formation energies were 0.5 eV off for Schottky and Frenkel pairs, nearly all in halides, and a like calculation of neutral oxygen vacancies was 0.8 eV off."}, "notes": ["Charges from +3 to −3 were calculated, in a supercell of 72 atoms whose images lie 9.5 Å apart. There, at one mean-value k-point, away from Γ, VASP relaxed 33 defect structures with PBEsol, and then, with r²SCAN, the best at each charge that the defect held. A relaxation stops, often at its first step in the second functional, once it is predicted to gain under 4 meV more in the first or 8 meV in the second, and that gain is counted. One that runs out of steps may have up to 50 meV left. The size correction (after Kumagai and Oba) uses a static permittivity of 6.5 to 7.4 by axis.", "The remaining notes are on the crystal's structure and ground state.", "The gap in r²SCAN is typically 20 to 30% too narrow, by our tests."], "caution": "Some of these results are doubtful; see the notes after them.", "structure": {"cell": {"a": 7.754, "b": 7.307, "c": 6.038}, "sites": [["Li", "8e", 0.1612, 0, 0], ["Li", "8g", 0.1474, 0.2721, 0.25], ["Ge", "4c", 0, 0.6601, 0.25], ["O", "8f", 0, 0.2042, 0.5067], ["O", "8g", 0.1951, 0.5366, 0.25]], "relaxed_in": "r²SCAN", "starting_structure": "a measured one from the Crystallography Open Database"}, "values": {"host_band_gap_eV": 6.19, "stable_charges": null, "transition_levels": [{"charges": "-1/-2", "above_valence_band_eV": null, "below_conduction_band_eV": null}, {"charges": "-2/-3", "above_valence_band_eV": 4.92, "below_conduction_band_eV": 1.27, "kind": "hole localised at the defect"}], "formation_energy_with_fermi_level_at_valence_band_top_eV": {"-1": null, "-2": 9.37, "-3": 14.29}, "formation_energy_with_fermi_level_in_mid_gap_eV": null, "growth_for_these_energies": {"favours_the_defect": "most", "chemical_potentials_from_elements_at_0_K_eV": {"Li": -2.42, "Ge": -5.24}, "in_equilibrium_with": ["O₂ gas at 1000 K and 1 bar", "solid Li₂O from the Materials Project"]}, "opposite_growth": {"chemical_potentials_from_elements_at_0_K_eV": {"Li": -1.73, "Ge": 0.0}, "in_equilibrium_with": ["elemental Ge", "solid Li₂GeO₃ from the Materials Project"], "adds_to_formation_energy_eV": 4.55}, "unpaired_electrons": {"-1": 2, "-2": 1, "-3": 0}}, "ground_state": {"method": "r²SCAN", "program": "our DFT code", "energy_above_hull_meV_per_atom": 0, "magnetic_order": "none"}, "notes_on_the_results": {"notes": ["Aligned by the mean electrostatic potential, HSE06's valence-band top lies 0.83 eV below r²SCAN's, and its conduction-band bottom 0.31 eV above r²SCAN's, whose gap is 5.05 eV with the supercell's settings. Unless it is said below, a deep level stays put while those edges move, so its depth changes by that edge's shift.", "At the level (−2/−3) the hole is localised on a single O (one with 5 Li neighbours). Its energy is taken from the orbital that it empties, in the distorted cell with that orbital filled, since r²SCAN would spread it out, and moves with the valence-band top from r²SCAN to HSE06.", "At a charge of −3, it has 4 O at 1.95 Å, where Ge had 4 O at 1.77 Å. At a charge of −1, with two unpaired electrons and 91% of the atoms' spin on four O, it has 4 O at 1.84 to 1.94 Å, where Ge had 4 O at 1.77 Å. At a charge of 0, with three unpaired electrons and 88% of the atoms' spin on four O, it has 4 O at 1.83 to 1.89 Å, where Ge had 4 O at 1.77 Å. At a charge of +2, with one unpaired electron and 65% of the atoms' spin on one O, it has 4 O at 1.78 to 2.11 Å and 1 Li at 2.09 Å, where Ge had 4 O at 1.77 Å (of which 1 O is now 2.82 Å away), and lies 1.9 Å off the site, and one O atom has moved 1.9 Å towards the defect's site, and two O have formed a bond of 1.41 Å. At a charge of −2 the defect has the localised hole. 76% of its orbital is on one O. The O's 5 bonds to Li, of 1.81 to 1.96 Å, lengthen by between 0.06 and 0.37 Å.", "At a charge of +3 it or the atoms near it can rearrange, but the best such structure that was found misses being stable by 0.29 eV where it comes nearest: it has 5 O at 1.92 to 2.30 Å and 3 Li at 2.14 to 2.24 Å, where Ge had 4 O at 1.77 Å (of which 2 O are now 2.47 to 3.19 Å away), and lies 2.5 Å off the site, and one O atom has moved 1.9 Å towards the defect's site, and two O have formed a bond of 1.42 Å.", "The following capture's numbers are only for information, and aren't settled, since the energy of one of its two charges isn't. At a charge of 0 the defect can capture an electron from the conduction-band bottom, which frees 4.04 eV. The atoms then move, by 1.7 amu^½ Å in mass-weighted distance, and give 0.87 eV to phonons, so the emission peaks at 3.17 eV. Of that relaxation, 0.45 eV is the correction for the cell's size, mostly for the ions' polarisation beyond it. The motion and its forces are only those within the cell. By the forces that set off that motion, the phonons' mean energy is 64 meV, and so the Huang–Rhys factor is 14. That makes the band 0.55 eV wide at half its height in the cold, and 0.60 eV at 300 K. The two states' parabolas cross 2.9 eV up, which is the classical barrier to capture without light. Any error in HSE06's gap passes into these energies.", "At a charge of −1 the second hole comes out 2.20 eV less deep than the first, but from plain r²SCAN, which tends to spread such carriers. So that charge may well lie lower, and its energy and levels aren't settled. The closed shell at a charge of +1 came out unstable beside a stable open one, from whose structure it wasn't started. So a lower form or spin of it may have been missed, and its energy and levels aren't settled. That charge may be the lowest in mid-gap, so the energy there isn't settled. By this method a hole also traps itself in the perfect crystal, by 0.81 eV, so no more than the rest of its depth binds it to the defect. Whether a charge more positive than −1 is stable isn't known, since that turns on an energy that this method can't give.", "These numbers aren't settled, and are only for information. The charges that came out stable are +2, 0, −1, −2 and −3. With the Fermi level at the valence-band top, the formation energy came out at 2.38 eV at a charge of +3, 2.08 eV at +2, 3.77 eV at +1, 4.50 eV at 0 and 6.65 eV at −1. Counted from the valence-band top, the runs put the level (+2/0) at 1.21 eV, the level (0/−1) at 2.15 eV and the level (−1/−2) at 2.72 eV. In mid-gap the formation energy came out at 3.18 eV.", "O₂ is taken as no richer than at 1000 K and 1 bar, and all else is at 0 K. With the Fermi level less than 1.51 eV below the conduction-band bottom its energy is below zero, so it would form until it had pushed the Fermi level back.", "The size correction reaches 3.7 eV, so the energy at a charge of −3 is less sure. Each charge's spin was chosen at a k-point that splits degenerate levels, and in PBEsol unless another came close there, so a higher one may be the true one. Only the nearest neighbours are listed, so longer bonds may be left out. HSE06 often makes so wide a gap too narrow, by a few tenths of an eV or, in the widest, by over 2 eV, so levels may lie further from one edge or both than is given, and one just inside the true gap may be missed. The edges' error also passes into the formation energies of charged states, and of those with a shallow or localised carrier.", "The remaining notes are on the crystal's structure and ground state.", "Learned potentials relaxed some other structures of this formula and put them higher, and DFT didn't calculate them, so one may still be lower."]}, "run_times": {"this_property": ["Our DFT code, r²SCAN single point (18 atoms, 60 k-points): 8 s on 4 vCPUs (Intel Xeon 6975P-C).", "Our DFT code, HSE06 single point (18 atoms, 32 k-points): 9 s on 16 vCPUs (AMD EPYC 9R45).", "Our DFT code, r²SCAN single point with band energies (18 atoms, 108 k-points, bands at 4 k-points): 9 s on 4 vCPUs (Intel Xeon 6975P-C).", "Our DFT code, r²SCAN DFPT Γ-point phonons, permittivity and Born charges with their ground state (18 atoms, 60 k-points, further k-points of its own for the field's response): 24 s on 16 vCPUs (AMD EPYC).", "pydefect, finite-size charge corrections, 43 runs: 2 to 8 s each on 4 vCPUs, summing to 2.0 min.", "Its runs, timed or not, include those on the perfect crystal, and any on an element, but not those behind its hull of competing phases."]}}